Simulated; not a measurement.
{"formula": "Ti4N3", "space_group": "R-3m", "property": "electric field gradients and quadrupole couplings", "method": {"name": "r²SCAN", "program": "dft", "known_error": "In our tests on 74 crystals, 83 quadrupole couplings of various elements lay typically 10% from the measured ones, and within 25% four times in five, though small ones can be far off."}, "notes": ["The gradients are for atoms at rest. Vzz is the tensor's principal value of largest size. A coupling is the size of eQVzz/h, for the isotope's tabulated quadrupole moment Q (Stone, IAEA, INDC(NDS)-0833, 2021). A site's number counts its element's sites in the structure's order."], "caution": "Some of these results are doubtful; see the notes after them.", "structure": {"cell": {"a": 2.992, "c": 28.904}, "sites": [["Ti", "6c", 0, 0, 0.1251], ["Ti", "6c", 0, 0, 0.2903], ["N", "3a", 0, 0, 0], ["N", "6c", 0, 0, 0.4183]], "relaxed_in": "r²SCAN", "starting_structure": "a calculated one, made by putting other elements into a structure from the Materials Project or the Crystallography Open Database and relaxing it with the learned potential PET-OMat"}, "values": {"sites": {"Ti1": {"Vzz_1e21_V_per_m2": -0.87, "asymmetry": 0.0, "isotope": "49Ti", "quadrupole_coupling_size_MHz": 5.18, "highest_NQR_line_MHz": 1.11}, "Ti2": {"Vzz_1e21_V_per_m2": -0.49, "asymmetry": 0.0, "isotope": "49Ti", "quadrupole_coupling_size_MHz": 2.9, "highest_NQR_line_MHz": 0.621}, "N1": {"Vzz_1e21_V_per_m2": -0.33, "asymmetry": 0.0, "Vzz_axis": "along c", "isotope": "14N", "quadrupole_coupling_size_MHz": 0.164, "highest_NQR_line_MHz": 0.123}, "N2": {"Vzz_1e21_V_per_m2": 0.03}}}, "ground_state": {"method": "r²SCAN", "program": "dft", "energy_above_hull_meV_per_atom": 21, "magnetic_order": "none"}, "notes_on_the_results": {"notes": ["By Löwdin's projections, N1's p orbital along the axis of Vzz holds 1.44 electrons, and the two across it 1.43 each on average; N2's p orbital along the axis of Vzz holds 1.43 electrons, and the two across it 1.42 each on average. These counts move charge from anions to cations, so they compare only between sites with like neighbours, and to about 0.03 electron. In our tests an imbalance of under 0.2 electron followed the gradient poorly.", "At Ti1 and Ti2, a coarser mesh of k-points may change the gradient by up to a quarter, or by 0.04 × 10²¹ V/m² where it is small.", "At N2 the asymmetry comes out as 0.00, with Vzz along c, and 14N's coupling and highest NQR line as 0.014 and 0.011 MHz. Only Vzz is given as a value, and it shows only that the gradient is near zero, since in a metal so small a one may be mostly the k-mesh's noise.", "The remaining notes are on the crystal's structure and ground state.", "Another structure of this formula, one from Alexandria in space group Cmmm, lies 7 meV per atom below the crystal."]}, "run_times": {"this_property": ["r²SCAN single point with electric field gradients (7 atoms, 5,488 k-points): 7 s on 16 vCPUs (AMD EPYC).", "r²SCAN single point with electric field gradients (7 atoms, 2,646 k-points): 17 s on 4 vCPUs (AMD EPYC).", "r²SCAN single point (7 atoms, 1,352 k-points): 14 s on 4 vCPUs (AMD EPYC).", "Together these used 3.9 vCPU-minutes."]}}